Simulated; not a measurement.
{"formula": "NiZr6Br15", "space_group": "Im-3m", "property": "relaxed structure and formation energy", "method": {"name": "r²SCAN+rVV10", "program": "dft"}, "notes": ["A learned potential took the relaxation's first steps, and DFT finished it. No distortion of lower symmetry was looked for, except any that an order of spins or orbitals brings, so the crystal may be unstable against one.", "The hull is built from a list of measured and predicted phases of these elements, in the same method. Most of those were relaxed by a learned potential and then loosely by DFT, which in a few left the potential's cell as it was.", "In our tests the cohesive energies of 22 transition metals missed by 0.4 eV per atom on average, and a compound carries its elements' errors in proportion.", "The states at the Fermi level are averaged over about 0.1 eV.", "A label such as Br1 counts that element's sites, in the structure's order.", "Our list of phases has no other structure of this formula, so none was compared.", "Without a U, r²SCAN+rVV10 can turn an insulating oxide or halide with moments into a metal.", "r²SCAN+rVV10 can give a metal moments that are too large, or that the real one lacks, and can choose the wrong order."], "values": {"formation_energy_eV_per_atom": -1.52, "energy_above_hull_meV_per_atom": 0, "cohesive_energy_eV_per_atom": 4.38, "band_gap_eV": 0.0, "states_at_fermi_level_per_eV_per_atom": 0.41, "unenhanced_sommerfeld_coefficient_mJ_per_K2_per_mol_of_atoms": 0.97, "density_g_per_cm3": 4.93, "volume_Å3_per_atom": 27.62, "magnetic_order": "ferromagnetic", "kind_of_order_is_decided_in_this_method": true, "net_moment_μB_per_formula_unit": 1.0, "dimensions_of_bonding": 3, "is_polar": false, "nearest_neighbours_Å": {"Ni–Zr": 2.51, "Zr–Br": 2.68}, "neighbours": {"Ni": "6 Zr at 2.51 Å [octahedron]", "Zr": "1 Ni at 2.51 Å and 5 Br (4 at 2.68 and 1 at 2.83 Å)", "Br1": "2 Zr at 2.83 Å (180° apart)", "Br2": "2 Zr at 2.68 Å (83° apart)"}, "shortest_distances_of_other_pairs_Å": {"Zr–Zr": 3.55}, "lowest_mixture_of_other_formulas": [{"formula": "ZrBr3", "space_group": "Pmmn", "share_of_atoms": 0.667, "formation_energy_eV_per_atom": -1.587}, {"formula": "ZrBr2", "space_group": "R3m", "share_of_atoms": 0.273, "formation_energy_eV_per_atom": -1.515, "structure_is_from": "our own calculations"}, {"formula": "ZrNi3", "space_group": "P6_3/mmc", "share_of_atoms": 0.061, "formation_energy_eV_per_atom": -0.443, "structure_is_from": "the Materials Project"}], "energy_above_that_mixture_meV_per_atom": -22}, "structure": {"cell": {"a": 10.672}, "sites": [["Ni", "2a", 0, 0, 0], ["Zr", "12e", 0.2351, 0, 0], ["Br", "6b", 0, 0.5, 0.5], ["Br", "24h", 0, 0.2507, 0.2507]], "relaxed_in": "r²SCAN+rVV10", "before_relaxation": {"source": "a guess, made by putting other elements into another crystal's structure, and relaxing or resizing it with learned potentials", "space_group": "Im-3m", "cell": {"a": 10.755}, "sites": [["Ni", "2a", 0, 0, 0], ["Zr", "12e", 0.2339, 0, 0], ["Br", "6b", 0, 0.5, 0.5], ["Br", "24h", 0, 0.2488, 0.2488]]}}, "notes_on_the_results": {"notes": ["Through its 5 Br, Zr shares corners with 5 Zr (Zr–Br–Zr 83 to 180°). That count leaves out Ni.", "The formation energy is relative to ferromagnetic fcc Ni, ω-Zr (lower in r²SCAN+rVV10 than its usual form) and solid Br₂.", "The relaxed crystal is itself among the listed phases, one built by analogy with a form of NiZr₆Cl₁₅.", "Its Fermi level lies about 0.2 eV above a gap of about 0.8 eV, with 1 electron between them for every 22 atoms."], "on_the_method": {"known_error": "On compounds with a large volume per atom in our tests, it missed measured formation enthalpies by 0.06 eV per atom and volumes by 1.7% on average. Its competing phases and elements may have used any of our builds. Put on one zero, their energies agreed within 0.13 meV per atom in nine of ten, but about one magnetic run in fifty ended in another state."}}, "run_times": {"relaxation_and_ground_state": ["The learned potential PET-OMat, first guess at the structure, which DFT may not use (22 atoms): 6 s on 4 vCPUs (AMD EPYC).", "r²SCAN+rVV10 single point, 10 runs (22 atoms): from 18 s (32 k-points, light settings) to 42 s (32 k-points, spin-polarised, light settings) on 4 vCPUs (Intel Xeon), summing to 5.4 min.", "r²SCAN+rVV10 single point, 17 runs: from 5 s (22 atoms, 3×3×3 k-mesh, spin-polarised, light settings) to 1.7 min (44 atoms, 108 k-points, spin-polarised) on 16 vCPUs, summing to 4.6 min.", "r²SCAN+rVV10 relaxation (22 atoms, 4×4×4 k-mesh, spin-polarised, 5 steps): 11 s on 16 vCPUs (AMD EPYC).", "r²SCAN+rVV10 single point with band energies, 2 runs (22 atoms, 6×6×6 k-mesh, spin-polarised): 7 s (bands at 2 k-points) and 13 s (bands at 32 k-points) on 16 vCPUs (AMD EPYC).", "Together these used 1.7 vCPU-hours."]}}